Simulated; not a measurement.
{"material": "Ag(001) on ZrO₂(101) (tetragonal zirconia structure)", "family": "metal films on oxides and halides", "design": {"metal": "Ag(001)", "substrate": "t-ZrO2(101)"}, "interface": "Ag(001) on ZrO₂(101) (tetragonal zirconia structure)", "metal_structure": "fcc", "model": "A clean film on a clean face, at 0 K. It is strained to a common cell with at least six of its atoms to a layer, and never to a smaller one or a multiple of that, even where the two lattices match, so it usually meets the face at many different sites. The work of adhesion is the work to part them, or twice the metal's surface energy if that is less. The contact angle follows from it by the Young–Dupré equation.", "method": "r²SCAN+rVV10 with PAW at 450 eV, in the DFT code. The learned potential PET-MAD searched for the face's reconstruction and the film's placing, and DFT relaxed the lowest that it found, with the ceramic's lower half held and the film's outer layers rigid. There is no dipole correction. Each material's crystal and surface energy, and an insulator's band edges, were calculated once beforehand, and aren't among this design's timed runs.", "check_against_measurements": {"summary": "The work of adhesion was compared with published wetting, mostly read at second hand (Harding 1970, Ogino 1973, Li 1992, Gladkikh 2015, and others). Nearly all is of liquid drops, whose works were divided by 0.78, the median ratio of the liquids' measured tensions to the calculated surface energies. On 46 pairs, changes were 0.73 J/m² off, against 0.84 for predicting none, but changes of substrate alone were no better than predicting none, and Fe, Co and Ni on silica came out about 1 J/m² too low. So the least change is supported only for a change of metal. A single contact angle, fitted to all pairs, does better, at 0.60. Pairs that reacted in the laboratory were left out, though some are allowed here, such as Ti on MgO. The angle was not scored, and the height and the barrier are unchecked. Three pairs that were found later, on Y₂O₃ and BaTiO₃, were missed by 0.4 to 0.6 J/m², and leave those figures nearly as they are. Only 16 of the listed crystals were compared, so the rest are unchecked, as are films of Sb, Bi and compounds.", "properties": {"work of adhesion": {"bar": "missed, with an error in a change of 0.73 J/m² where at most 0.45 was allowed, and 73% of signs right where 80% were needed", "least_change_taken_as_resolved": "0.8 J/m²"}}, "failed": {"a work of adhesion's change between two substrates": "an error in a change of 0.68 J/m², against a bar of 0.45 and 0.60 for predicting no change"}}, "known_limit": "The work to part is the strained film's, while the metal's surface energy is the unstrained one. The contact angle, the cap on the work of adhesion and any interface energy therefore mix the two, and may be biased where the strain changes the film's area by over 5%, as it does in this cell. The size of that bias wasn't calculated.", "work_of_adhesion_J_per_m2": 0.72, "work_to_part_J_per_m2": 0.72, "work_to_part_before_sides_relax_J_per_m2": 0.78, "work_to_part_by_PET_MAD_J_per_m2": 0.47, "given_back_as_sides_relax_J_per_m2": {"film": 0.01, "ceramic": 0.05}, "contact_angle_degrees": 116, "metal_surface_energy_J_per_m2": 1.29, "ceramic_surface_energy_mean_of_both_faces_J_per_m2": 1.48, "first_layer_above_highest_ceramic_atom_angstrom": 2.15, "first_layer_to_nearest_ceramic_atom": {"Ag–O": {"least_angstrom": 2.37, "mean_angstrom": 2.65, "film_atoms": 15, "film_atoms_near_the_least": 9, "near_means_within_angstrom": 0.35}, "Ag–Zr": {"least_angstrom": 3.17, "mean_angstrom": 3.39, "film_atoms": 15, "film_atoms_near_the_least": 13, "near_means_within_angstrom": 0.35}}, "in_the_top_angstrom_of_a_cell_of_the_bare_face": "2 O and 2 Zr", "area_angstrom2": 136.3, "film_principal_strains": [0.0581, 0.034], "angle_as_laid_between_film_shortest_in_plane_bond_and_face_shortest_repeat_degrees": 44.3, "k_mesh": [3, 3, 1], "electron_barrier_with_HSE06_edges_eV": 1.32, "ceramic_HSE06_gap_on_its_mesh_eV": 5.71, "barrier_range_over_the_middle_atoms_eV": 0.32, "barrier_definition": "The bulk's HSE06 conduction edge, lined up on the electrostatic potential at the slab's middle atoms, less the slab's r²SCAN+rVV10 Fermi level. The range is the span of those atoms' line-ups. That span is between single sites of a thin, relaxed slab, and isn't the mean's error. In 173 test designs the innermost atoms alone moved the mean by at most about 0.25 eV.", "bulk_HSE06_and_r2SCAN_edges_seconds_on_16_CPUs": 43, "structure_relaxed_by_PET_MAD": {"cell_angstrom": [[-6.321, 10.78, 0.0], [-6.321, -10.78, 0.0], [0.0, 0.0, 26.865]], "elements": ["O", "O", "O", "O", "O", "O", "O", "O", "O", "O", "O", "O", "Zr", "Zr", "Zr", "Zr", "Zr", "Zr", "Zr", "Zr", "Zr", "Zr", "Zr", "Zr", "O", "O", "O", "O", "O", "O", "O", "O", "O", "O", "O", "O", "O", "O", "O", "O", "O", "O", "O", "O", "O", "O", "O", "O", "Zr", "Zr", "Zr", "Zr", "Zr", "Zr", "Zr", "Zr", "Zr", "Zr", "Zr", "Zr", "O", "O", "O", "O", "O", "O", "O", "O", "O", "O", "O", "O", "O", "O", "O", "O", "O", "O", "O", "O", "O", "O", "O", "O", "Zr", "Zr", "Zr", "Zr", "Zr", "Zr", "Zr", "Zr", "Zr", "Zr", "Zr", "Zr", "O", "O", "O", "O", "O", "O", "O", "O", "O", "O", "O", "O", "Ag", "Ag", "Ag", "Ag", "Ag", "Ag", "Ag", "Ag", "Ag", "Ag", "Ag", "Ag", "Ag", "Ag", "Ag", "Ag", "Ag", "Ag", "Ag", "Ag", "Ag", "Ag", "Ag", "Ag", "Ag", "Ag", "Ag", "Ag", "Ag", "Ag", "Ag", "Ag", "Ag", "Ag", "Ag", "Ag", "Ag", "Ag", "Ag", "Ag", "Ag", "Ag", "Ag", "Ag", "Ag", "Ag", "Ag", "Ag", "Ag", "Ag", "Ag", "Ag", "Ag", "Ag", "Ag", "Ag", "Ag", "Ag", "Ag", "Ag"], "positions_angstrom": [[-7.342, -5.202, 5.5], [-7.342, -1.609, 5.5], [-7.342, -8.796, 5.5], [-7.342, 1.985, 5.5], [-7.342, 5.578, 5.5], [-1.021, -1.609, 5.5], [-4.515, 3.638, 5.751], [-4.515, 7.231, 5.751], [-4.515, 0.044, 5.751], [-10.836, 0.044, 5.751], [-4.515, -7.143, 5.751], [-4.515, -3.549, 5.751], [-5.489, 5.466, 6.36], [-5.489, 9.06, 6.36], [-5.489, 1.873, 6.36], [-5.489, -8.908, 6.36], [-5.489, -5.314, 6.36], [-5.489, -1.721, 6.36], [-2.247, 3.52, 6.455], [-8.568, -3.668, 6.455], [-2.247, -0.074, 6.455], [-8.568, -0.074, 6.455], [-8.568, 3.52, 6.455], [-2.247, -3.668, 6.455], [-9.403, -5.397, 7.049], [-9.403, -1.803, 7.049], [-3.082, 1.79, 7.049], [-9.403, 1.79, 7.049], [-9.403, 5.384, 7.049], [-3.082, -1.803, 7.049], [-6.687, -7.078, 7.276], [-6.687, -3.484, 7.276], [-0.366, 0.109, 7.276], [-6.687, 0.109, 7.276], [-6.687, 3.703, 7.276], [-6.687, 7.296, 7.276], [-5.256, 5.488, 8.438], [-11.578, -1.7, 8.438], [-5.256, 1.894, 8.438], [-5.256, -8.886, 8.438], [-5.256, -5.293, 8.438], [-5.256, -1.7, 8.438], [-2.499, 3.594, 8.737], [-8.82, -3.594, 8.737], [-2.499, 0.0, 8.737], [-8.82, -0.0, 8.737], [-8.82, 3.594, 8.737], [-2.499, -3.594, 8.737], [-3.353, 5.39, 9.327], [-9.674, -1.797, 9.327], [-3.353, 1.797, 9.327], [-9.674, 1.797, 9.327], [-3.353, -5.39, 9.327], [-3.353, -1.797, 9.327], [-6.514, -7.187, 9.327], [-6.514, -3.594, 9.327], [-0.192, -0.0, 9.327], [-6.514, -0.0, 9.327], [-6.514, 3.594, 9.327], [-6.514, 7.187, 9.327], [-7.393, -5.386, 9.991], [-7.381, -1.791, 9.998], [-7.388, -8.978, 10.002], [-7.363, 1.803, 10.014], [-7.36, 5.402, 10.024], [-7.375, 8.997, 10.015], [-4.625, 3.669, 10.234], [-4.619, 7.296, 10.229], [-4.633, 0.069, 10.237], [-10.953, 0.122, 10.236], [-4.637, -7.079, 10.233], [-4.632, -3.509, 10.232], [-9.532, -5.3, 11.415], [-9.511, -1.658, 11.422], [-3.205, 1.844, 11.421], [-9.494, 1.944, 11.406], [-3.179, -5.297, 11.396], [-3.191, -1.744, 11.408], [-6.796, -7.177, 11.682], [-6.794, -3.604, 11.673], [-0.44, 0.033, 11.722], [-6.785, -0.013, 11.725], [-6.745, 3.6, 11.747], [-6.718, 7.225, 11.73], [-7.648, -5.421, 12.231], [-7.629, -1.868, 12.246], [-1.328, 1.81, 12.247], [-7.626, 1.752, 12.262], [-7.633, 5.396, 12.266], [-1.322, -1.779, 12.251], [-4.459, 3.621, 12.286], [-4.452, 7.258, 12.282], [-4.434, 0.001, 12.296], [-10.758, 0.091, 12.299], [-4.401, -7.118, 12.297], [-4.399, -3.574, 12.29], [-5.32, 5.432, 12.971], [-5.313, 9.066, 12.986], [-5.329, 1.791, 12.968], [-5.332, -8.897, 12.932], [-5.352, -5.35, 12.888], [-5.342, -1.808, 12.917], [-2.578, 3.668, 13.191], [-8.895, -3.458, 13.195], [-2.565, 0.01, 13.222], [-8.92, 0.246, 13.26], [-8.873, 3.813, 13.257], [-2.514, -3.531, 13.209], [-7.573, 3.313, 15.422], [-5.493, 1.203, 15.407], [-3.328, -1.008, 15.434], [-7.59, 7.531, 15.42], [-9.648, 1.092, 15.426], [-7.504, -0.992, 15.496], [-5.525, -3.15, 15.49], [-9.743, 5.408, 15.421], [-11.827, -1.129, 15.398], [-9.558, -3.191, 15.461], [-7.487, -5.354, 15.552], [-5.536, -7.573, 15.487], [-5.462, 5.434, 15.382], [-9.556, -7.513, 15.457], [-7.518, -9.72, 15.502], [-7.564, 5.426, 17.342], [-5.43, 3.308, 17.308], [-3.362, 1.134, 17.349], [-1.231, -1.097, 17.362], [-9.673, 3.245, 17.337], [-7.552, 1.164, 17.361], [-5.404, -0.983, 17.341], [-3.354, -3.19, 17.333], [-11.725, 1.045, 17.336], [-9.681, -1.058, 17.345], [-7.556, -3.171, 17.415], [-5.401, -5.36, 17.374], [-11.755, -3.232, 17.307], [-9.686, -5.352, 17.351], [-7.558, -7.539, 17.415], [-7.55, 3.267, 19.327], [-5.443, 1.11, 19.327], [-3.336, -1.046, 19.327], [-7.55, 7.579, 19.327], [-9.657, 1.11, 19.327], [-7.55, -1.046, 19.327], [-5.443, -3.202, 19.327], [-9.657, 5.423, 19.327], [-11.764, -1.046, 19.327], [-9.657, -3.202, 19.327], [-7.55, -5.358, 19.327], [-5.443, -7.514, 19.327], [-5.443, 5.423, 19.327], [-9.657, -7.514, 19.327], [-7.55, -9.67, 19.327], [-7.55, 5.423, 21.365], [-5.443, 3.267, 21.365], [-3.336, 1.11, 21.365], [-1.229, -1.046, 21.365], [-9.657, 3.267, 21.365], [-7.55, 1.11, 21.365], [-5.443, -1.046, 21.365], [-3.336, -3.202, 21.365], [-11.764, 1.11, 21.365], [-9.657, -1.046, 21.365], [-7.55, -3.202, 21.365], [-5.443, -5.358, 21.365], [-11.764, -3.202, 21.365], [-9.657, -5.358, 21.365], [-7.55, -7.514, 21.365]]}, "structure_relaxed_by_DFT": {"cell_angstrom": [[-6.321, 10.78, 0.0], [-6.321, -10.78, 0.0], [0.0, 0.0, 26.865]], "elements": ["O", "O", "O", "O", "O", "O", "O", "O", "O", "O", "O", "O", "Zr", "Zr", "Zr", "Zr", "Zr", "Zr", "Zr", "Zr", "Zr", "Zr", "Zr", "Zr", "O", "O", "O", "O", "O", "O", "O", "O", "O", "O", "O", "O", "O", "O", "O", "O", "O", "O", "O", "O", "O", "O", "O", "O", "Zr", "Zr", "Zr", "Zr", "Zr", "Zr", "Zr", "Zr", "Zr", "Zr", "Zr", "Zr", "O", "O", "O", "O", "O", "O", "O", "O", "O", "O", "O", "O", "O", "O", "O", "O", "O", "O", "O", "O", "O", "O", "O", "O", "Zr", "Zr", "Zr", "Zr", "Zr", "Zr", "Zr", "Zr", "Zr", "Zr", "Zr", "Zr", "O", "O", "O", "O", "O", "O", "O", "O", "O", "O", "O", "O", "Ag", "Ag", "Ag", "Ag", "Ag", "Ag", "Ag", "Ag", "Ag", "Ag", "Ag", "Ag", "Ag", "Ag", "Ag", "Ag", "Ag", "Ag", "Ag", "Ag", "Ag", "Ag", "Ag", "Ag", "Ag", "Ag", "Ag", "Ag", "Ag", "Ag", "Ag", "Ag", "Ag", "Ag", "Ag", "Ag", "Ag", "Ag", "Ag", "Ag", "Ag", "Ag", "Ag", "Ag", "Ag", "Ag", "Ag", "Ag", "Ag", "Ag", "Ag", "Ag", "Ag", "Ag", "Ag", "Ag", "Ag", "Ag", "Ag", "Ag"], "positions_angstrom": [[-7.342, -5.202, 5.5], [-7.342, -1.609, 5.5], [-7.342, -8.796, 5.5], [-7.342, 1.985, 5.5], [-7.342, 5.578, 5.5], [-1.021, -1.609, 5.5], [-4.515, 3.638, 5.751], [-4.515, 7.231, 5.751], [-4.515, 0.044, 5.751], [-10.836, 0.044, 5.751], [-4.515, -7.143, 5.751], [-4.515, -3.549, 5.751], [-5.489, 5.466, 6.36], [-5.489, 9.06, 6.36], [-5.489, 1.873, 6.36], [-5.489, -8.908, 6.36], [-5.489, -5.314, 6.36], [-5.489, -1.721, 6.36], [-2.247, 3.52, 6.455], [-8.568, -3.668, 6.455], [-2.247, -0.074, 6.455], [-8.568, -0.074, 6.455], [-8.568, 3.52, 6.455], [-2.247, -3.668, 6.455], [-9.403, -5.397, 7.049], [-9.403, -1.803, 7.049], [-3.082, 1.79, 7.049], [-9.403, 1.79, 7.049], [-9.403, 5.384, 7.049], [-3.082, -1.803, 7.049], [-6.687, -7.078, 7.276], [-6.687, -3.484, 7.276], [-0.366, 0.109, 7.276], [-6.687, 0.109, 7.276], [-6.687, 3.703, 7.276], [-6.687, 7.296, 7.276], [-5.256, 5.488, 8.438], [-11.578, -1.7, 8.438], [-5.256, 1.894, 8.438], [-5.256, -8.886, 8.438], [-5.256, -5.293, 8.438], [-5.256, -1.7, 8.438], [-2.499, 3.594, 8.737], [-8.82, -3.594, 8.737], [-2.499, 0.0, 8.737], [-8.82, 0.0, 8.737], [-8.82, 3.594, 8.737], [-2.499, -3.594, 8.737], [-3.353, 5.39, 9.327], [-9.674, -1.797, 9.327], [-3.353, 1.797, 9.327], [-9.674, 1.797, 9.327], [-3.353, -5.39, 9.327], [-3.353, -1.797, 9.327], [-6.514, -7.187, 9.327], [-6.514, -3.594, 9.327], [-0.192, 0.0, 9.327], [-6.514, 0.0, 9.327], [-6.514, 3.594, 9.327], [-6.514, 7.187, 9.327], [-7.403, -5.381, 9.922], [-7.391, -1.79, 9.929], [-7.394, -8.97, 9.931], [-7.377, 1.806, 9.945], [-7.373, 5.404, 9.958], [-7.382, 9.0, 9.95], [-4.613, 3.641, 10.207], [-4.609, 7.271, 10.204], [-4.627, 0.048, 10.211], [-10.946, 0.096, 10.211], [-4.627, -7.103, 10.206], [-4.624, -3.531, 10.205], [-9.52, -5.338, 11.393], [-9.499, -1.68, 11.4], [-3.184, 1.794, 11.401], [-9.487, 1.915, 11.381], [-3.169, -5.324, 11.368], [-3.178, -1.777, 11.38], [-6.82, -7.164, 11.635], [-6.821, -3.601, 11.626], [-0.481, 0.042, 11.67], [-6.82, -0.012, 11.665], [-6.77, 3.598, 11.671], [-6.75, 7.223, 11.664], [-7.649, -5.4, 12.257], [-7.624, -1.86, 12.264], [-1.313, 1.842, 12.269], [-7.623, 1.758, 12.264], [-7.624, 5.396, 12.251], [-1.314, -1.766, 12.259], [-4.451, 3.608, 12.266], [-4.451, 7.249, 12.263], [-4.418, -0.011, 12.279], [-10.747, 0.089, 12.28], [-4.385, -7.119, 12.276], [-4.385, -3.58, 12.272], [-5.344, 5.421, 12.875], [-5.337, 9.058, 12.883], [-5.346, 1.784, 12.873], [-5.341, -8.899, 12.848], [-5.343, -5.355, 12.82], [-5.352, -1.816, 12.837], [-2.583, 3.612, 13.139], [-8.903, -3.495, 13.14], [-2.58, -0.069, 13.194], [-8.919, 0.228, 13.212], [-8.86, 3.782, 13.195], [-2.517, -3.573, 13.161], [-7.578, 3.27, 15.326], [-5.514, 1.161, 15.326], [-3.353, -1.015, 15.356], [-7.587, 7.563, 15.329], [-9.674, 1.093, 15.362], [-7.528, -1.031, 15.379], [-5.519, -3.159, 15.391], [-9.733, 5.416, 15.364], [-11.841, -1.096, 15.328], [-9.607, -3.201, 15.384], [-7.494, -5.353, 15.422], [-5.531, -7.556, 15.385], [-5.5, 5.424, 15.321], [-9.607, -7.507, 15.381], [-7.534, -9.684, 15.385], [-7.58, 5.421, 17.233], [-5.45, 3.294, 17.204], [-3.37, 1.129, 17.236], [-1.249, -1.078, 17.249], [-9.688, 3.25, 17.228], [-7.567, 1.142, 17.249], [-5.431, -0.993, 17.234], [-3.366, -3.188, 17.225], [-11.754, 1.06, 17.233], [-9.69, -1.058, 17.235], [-7.564, -3.181, 17.286], [-5.428, -5.358, 17.261], [-11.773, -3.227, 17.204], [-9.688, -5.355, 17.238], [-7.565, -7.531, 17.286], [-7.562, 3.268, 19.154], [-5.455, 1.111, 19.154], [-3.348, -1.045, 19.154], [-7.562, 7.58, 19.154], [-9.669, 1.111, 19.154], [-7.562, -1.045, 19.154], [-5.455, -3.201, 19.154], [-9.669, 5.424, 19.154], [-11.776, -1.045, 19.154], [-9.669, -3.201, 19.154], [-7.562, -5.357, 19.154], [-5.455, -7.513, 19.154], [-5.455, 5.424, 19.154], [-9.669, -7.513, 19.154], [-7.562, -9.669, 19.154], [-7.562, 5.424, 21.192], [-5.455, 3.268, 21.192], [-3.348, 1.111, 21.192], [-1.241, -1.045, 21.192], [-9.669, 3.268, 21.192], [-7.562, 1.111, 21.192], [-5.455, -1.045, 21.192], [-3.348, -3.201, 21.192], [-11.776, 1.111, 21.192], [-9.669, -1.045, 21.192], [-7.562, -3.201, 21.192], [-5.455, -5.357, 21.192], [-11.776, -3.201, 21.192], [-9.669, -5.357, 21.192], [-7.562, -7.513, 21.192]]}, "run_times": ["search of a film's placings with PET-MAD (168 atoms): 199 s on 16 vCPUs (AMD EPYC).", "r²SCAN+rVV10 relaxation of a slab, 5 runs (60 to 168 atoms): 74 to 983 s each on 16 vCPUs (AMD EPYC, Intel Xeon).", "r²SCAN+rVV10 levels of a slab (168 atoms): 192 s on 16 vCPUs (AMD EPYC)."]}